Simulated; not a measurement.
{"material": "amorphous Sb₄₀Se₃₂Te₂₈", "nominal_atomic_percent": {"Sb": 40.0, "Se": 32.0, "Te": 28.0}, "how_its_cells_were_made": "A learned potential (a NEP) cooled 6 melts of about 100 atoms (starting temperature 1200 K) at 0.7 to 6.3 K/ps, under 0.3 GPa, and another, PET-MAD, annealed them. VASP, in r²SCAN+rVV10 without spin, then relaxed each glass's atoms and volume at 0 K. The melts were cooled under a load, which was chosen to bring six trial glasses near their measured densities. So fast a quench leaves more disorder than a real glass has, and the composition may really crystallise or unmix.", "cells": 6, "density": {"method": "The volume that VASP's r²SCAN+rVV10 gave after the learned potential's quench.", "known_error": "It was about 4% under the measured density in 32 chalcogenide glasses and films.", "g_per_cm3": 5.53}, "thermal_conductivity": {"method": "Calculated by the harmonic theory of Allen and Feldman, in r²SCAN+rVV10 without spin, by our plane-wave PAW DFT code. That relaxed each cell's atoms again at its volume, to 0.003 eV/Å, and found its force constants by perturbation theory, at 300 eV and Γ. They were interpolated to 4×4×4 wavevectors, with the long-ranged forces of the Born charges. Those forces are left out in cell 6, where the filled and empty levels at that k-point, which may be a defect's, lie within 0.5 eV, and the levels there are smeared by 0.05 eV. A mode's diffusivity sums its couplings to the others by the heat flux, and we gave that sum's delta function a Gaussian's standard deviation of 0.29 to 0.3 meV, which is four spacings of the lower half of the modes. The modes have Bose–Einstein statistics, and the structure is frozen at every temperature. Anharmonicity, the long free paths of sound waves, any electrons' heat and a film's interfaces are left out.", "known_error": "It usually reads low, and it failed its check on changes. For about 35 chalcogenide glasses and films at room temperature, it gave a median of about 0.75 of the measured value, and 0.6 to 1.15 for eight in ten. Most bulk selenides read about 0.7, as did Ge₂Sb₂Te₅, the best-measured film, while one laboratory's films and two Te-rich glasses mostly read high. It followed the changes among bulk Ge–Ga–Se glasses, but among like tellurides it did worse than assuming none. Other temperatures are unchecked, and many such glasses soften or crystallise below 600 K.", "numerical_tests": "In tests on about ten chalcogenide cells, another k-point moved the value at 300 K by up to 4%, and the recommended 500 eV by about 1% at most. Leaving out the Born charges' forces lowered it by 2 to 6%. VASP's force constants, with our own sum, gave 7% more in one cell. Twice the atoms moved GeSe₂'s by −1 ± 3%.", "cautions": ["Some of these results are doubtful; see the notes after them."], "at_300_k_w_per_m_k": 0.167, "its_standard_error_over_the_cells": 0.004, "by_cell_at_300_k_w_per_m_k": {"1": 0.168, "2": 0.173, "3": 0.162, "4": 0.174, "5": 0.151, "6": 0.173}, "thermal_diffusivity_at_300_k_mm2_per_s": 0.136, "by_temperature_w_per_m_k": {"100 K": 0.153, "150 K": 0.161, "200 K": 0.164, "250 K": 0.166, "300 K": 0.167, "400 K": 0.168, "500 K": 0.168, "600 K": 0.168}, "notes_on_the_results": {"cautions": ["In cells 1, 2 and 3, some interpolated modes away from Γ are imaginary, and are left out.", "In cells 2 and 3, halving or doubling the Gaussian changes the value at 300 K by 11 to 12%.", "In cells 2 and 3, halving or doubling the Gaussian changes the value at 100 K by 13%."]}}, "minimum_thermal_conductivity": {"method": "Cahill and Pohl's formula, for comparison, with the speeds of sound from Voigt's averages of VASP's r²SCAN+rVV10 elastic constants. For those a learned potential proposed how the ions follow a strain.", "known_error": "It reads high. For about 35 chalcogenides, the value at 300 K was a median 1.3 times the measured one, and 1.1 to 2.1 for eight in ten. Such cells' Young's moduli average about 14% under the measured ones, so the speeds are probably a little low.", "longitudinal_and_transverse_speeds_km_per_s": [2.23, 1.16], "at_300_k_w_per_m_k": 0.24, "at_high_temperature_w_per_m_k": 0.25}, "thermodynamics": {"method": "Our harmonic sums over the same r²SCAN+rVV10 modes of our DFT code, at constant volume.", "known_error": "They weren't checked against measurements. They leave out anharmonicity, expansion, the glass transition and the configurational entropy.", "heat_capacity_j_per_g_k": {"100 K": 0.184, "150 K": 0.205, "200 K": 0.214, "250 K": 0.219, "300 K": 0.221, "400 K": 0.224, "500 K": 0.225, "600 K": 0.226}, "vibrational_entropy_at_300_k_j_per_k_and_mole_of_atoms": 47.9, "zero_point_energy_mev_per_atom": 19.2}, "vibrations": {"method": "Our sums over the same harmonic r²SCAN+rVV10 modes and Allen–Feldman diffusivities of our DFT code, with the cells pooled. A participation ratio is 1 where all atoms share a mode's energy equally.", "known_error": "They weren't checked against measurements. In four cells of various glasses, VASP's wavenumbers agreed within about 5 cm⁻¹ (root mean square). So small a cell describes the lowest band poorly, and overstates a localised mode's participation ratio.", "columns": ["per cent of the modes", "their mean diffusivity in mm²/s", "per cent of the conductivity at 300 K", "their mean participation ratio at Γ", "per cent of the infrared intensity at Γ, by the Born charges of cells 1, 2, 3, 4 and 5"], "by_wavenumber_per_cm": {"0 to 20": [3.3, 0.516, 12.7, 0.39, 0.9], "20 to 40": [11.5, 0.274, 23.7, 0.49, 4.2], "40 to 60": [15.2, 0.19, 21.7, 0.49, 6.9], "60 to 80": [14.1, 0.143, 15.1, 0.46, 10.1], "80 to 100": [11.1, 0.106, 8.8, 0.36, 11.3], "100 to 120": [7.5, 0.081, 4.5, 0.24, 12.1], "120 to 140": [6.1, 0.062, 2.8, 0.17, 13.3], "140 to 160": [8.6, 0.07, 4.4, 0.22, 13.9], "160 to 180": [8.7, 0.058, 3.6, 0.22, 12.0], "180 to 200": [6.4, 0.04, 1.8, 0.14, 9.2], "200 to 220": [6.5, 0.024, 1.1, 0.11, 5.2], "220 to 240": [0.9, 0.007, 0.0, 0.04, 0.9]}}, "dielectric_response": {"method": "Perturbation theory in r²SCAN+rVV10 by our DFT code, on one shifted k-point, with the ions' part from the harmonic modes at Γ. One soft mode can dominate that part in a cell, so these are medians over cells 1, 2, 3, 4 and 5.", "known_error": "These weren't checked against measurements, and defect levels in a quenched cell's gap can inflate them. In 99 chalcogenide cells the electronic constant was a median 6% above that of a method in VASP, and the static one 9%. In cells 1, 2, 3, 4 and 5, the program warned that the k-points may be too few for this response.", "electronic_dielectric_constant": 15.1, "static_dielectric_constant": 45.4, "mean_born_charges_e": {"Sb": 3.53, "Se": -2.44, "Te": -2.11}}, "notes_on_the_results": {"remarks": ["3 of the 6 melts showed Bragg peaks at first, and ended amorphous only when cooled again, faster."]}, "run_times": ["r²SCAN+rVV10 relaxation, perturbation theory with a field and Allen–Feldman sums in our DFT code, 5 runs (100 atoms): 2,739 to 3,268 s each on 16 vCPUs (AMD EPYC).", "r²SCAN+rVV10 relaxation, perturbation theory and Allen–Feldman sums in our DFT code (100 atoms): 2,806 s on 16 vCPUs (AMD EPYC)."]}